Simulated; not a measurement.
{"material": "amorphous SiO₂/largely crystalline HfO₂ with an oxide layer of 75% Lu and 25% Ti", "family": "dipole layers between amorphous silica and largely crystalline hafnia", "design": {"dopant": "Lu", "codopant": "Ti", "share": 25}, "added_cations_1e14_per_cm2": {"Lu": 5.44, "Ti": 1.81}, "method": "Learned potentials made this structure. NEP89 quenched the two films, and PET-MAD relaxed them, and then, with every mass set to 25 u, melted the middle of the stack at 5000 K, held it at 3200 K for 4.5 ps, cooled it to 1400 K in 9 ps and then to 100 K, and relaxed it. r²SCAN at 500 eV (PAW, Γ point, dipole correction) then relaxed it for up to 12 steps, towards 0.12 eV/Å. Atoms tagged 0 stayed where the potentials put them, and those tagged 2 moved as one body. The undoped stacks' and crystalline oxides' values were calculated beforehand in the DFT code, with the same PAW files. A threshold shift is the vacuum step of a blank, which is the same stack with a layer of HfO₂, less this stack's.", "check_against_measurements": "This method missed its check: for six elements, differences between mean shifts were 0.32 V off, where 0.25 was allowed and predicting no change gives 0.44. That supports a large change's direction, and not its size. The other quantities are unchecked. No measured shift was compared for Lu. Measured with Ti alone, in other stacks: about +0.25 V for 1 nm of its oxide (Maeng et al., Applied Physics Letters 96, 082905, 2010).", "limits": "There is no silicon channel, gate metal or fixed charge, and the layer was put at the interface by hand. The potentials have no explicit long-range electrostatics. PET-MAD's energies favour large dipoles more than r²SCAN's do, so it probably exaggerates differences between layers. The slab's free faces can set its gap. The melt's height is fixed by an assumed volume for each oxide, which the added thickness mostly repeats.", "note": "This is one small glass. Its step scatters from glass to glass by 0.6 to 1.2 V, depending on the layer, so only the mean of many is a prediction. A state's shares are as the DFT code divides it among the atoms, and another division would give other shares.", "zero_of_the_shifts": "The blank only adds HfO₂ to HfO₂, which should shift nothing, yet its vacuum step lies 0.26 ± 0.05 V from that of the stack with no layer, for an unknown cause. So the zero of these shifts is unsure by about that much, and those from the blank were mostly more negative than the measured ones. This layer's mean shift is negative from the blank and positive from the stack with no layer, so the calculation doesn't show which way it moves a threshold.", "threshold_shift_of_all_cells_V": {"mean": -0.221, "standard_error": 0.071, "cells": 128, "mean_from_the_stack_with_no_layer": 0.044}, "r2SCAN": {"vacuum_step_hafnia_less_silica_eV": -1.793, "slab_gap_eV": 3.963, "highest_filled_state_shares": {"Si": 0.0, "O": 0.95, "Hf": 0.05, "Lu": 0.01, "Ti": 0.0}, "lowest_empty_state_shares": {"Si": 0.01, "O": 0.22, "Hf": 0.04, "Lu": 0.01, "Ti": 0.72}, "threshold_shift_V": -0.229, "largest_force_left_eV_per_angstrom": 0.126, "dopants": {"Lu": {"effective_coordination_number": 5.07, "oxygen_bond_angstrom": 2.206, "share_of_its_oxygens_on_Si": 0.48, "share_of_its_oxygens_on_Hf": 0.64}, "Ti": {"effective_coordination_number": 3.97, "oxygen_bond_angstrom": 1.847, "share_of_its_oxygens_on_Si": 0.38, "share_of_its_oxygens_on_Hf": 0.5}}, "Si_O_Si_bridges": 38, "oxygens_on_one_Si": 20, "O_O_bonds": 0}, "structure_from_the_learned_potentials": {"cell_angstrom": [10.5, 10.5, 29.0], "elements": "Si O Si O Si O Si Si O O O Si O Si O O O Si O O O O Si O Si O O O O Si O O O O O O Si Si Si Si Si O O O O O Si O O O O O O O O O Si O O O Si Si O O O Si O Si O O Si Si O O Hf Hf O O Hf O Hf O O O O Hf Hf O Hf O Hf O O Hf O O O O O Hf O Hf O O O O Hf O O O O Hf O O Hf O O Hf Hf O O Hf O Hf Hf O Hf O O O Hf O O O Hf O O O O O O Hf Hf O O Lu O O O Lu Lu O O O O O O O O Lu Ti Lu Ti Lu O", "tags": "010100001111110111111101100110010010111010000111100000100001010011010010121221122121122112221112211121211111221211112211122212121221221222121222111111111111111111111", "positions_angstrom": [[3.743, 9.258, 7.233], [5.027, 0.586, 10.367], [0.996, 9.025, 6.391], [0.624, 3.512, 12.103], [5.669, 6.847, 7.399], [3.729, 0.395, 7.446], [1.188, 6.043, 6.072], [9.689, 3.949, 5.84], [7.141, 9.817, 11.606], [10.378, 6.124, 12.052], [6.695, 2.503, 13.831], [8.733, 0.812, 9.229], [1.237, 7.722, 10.321], [10.078, 4.589, 11.48], [6.398, 7.084, 8.824], [3.051, 5.561, 12.111], [4.737, 8.623, 11.462], [6.932, 4.142, 11.44], [0.063, 4.539, 9.92], [7.339, 2.407, 16.35], [6.006, 2.903, 10.924], [8.555, 4.096, 11.763], [3.985, 4.706, 6.193], [1.767, 4.046, 14.457], [3.33, 7.907, 15.717], [5.349, 4.508, 5.267], [6.988, 3.467, 7.101], [9.344, 1.441, 10.575], [7.421, 6.537, 16.78], [10.188, 5.199, 8.506], [9.614, 4.097, 7.468], [9.776, 8.836, 11.814], [8.946, 6.193, 8.791], [3.477, 3.138, 6.432], [9.334, 8.182, 15.966], [4.702, 2.614, 8.513], [5.495, 10.042, 11.543], [5.605, 3.684, 13.909], [4.743, 2.181, 10.135], [4.295, 1.884, 7.129], [7.81, 1.98, 14.865], [2.595, 9.152, 6.084], [4.532, 5.652, 7.444], [8.241, 4.316, 5.135], [0.747, 9.041, 8.002], [3.273, 2.606, 10.827], [9.008, 6.711, 16.554], [7.949, 7.444, 10.838], [6.166, 4.738, 12.773], [8.18, 1.117, 6.097], [0.695, 7.567, 5.725], [9.844, 1.242, 8.106], [0.072, 10.287, 5.903], [0.232, 5.026, 5.254], [1.694, 10.281, 10.171], [2.716, 5.594, 5.668], [6.854, 4.629, 5.95], [5.634, 1.477, 6.316], [7.288, 1.22, 8.508], [8.656, 9.686, 9.504], [9.772, 1.103, 6.455], [8.365, 9.001, 10.947], [5.046, 8.304, 6.896], [3.22, 8.6, 8.626], [6.904, 5.122, 10.186], [7.595, 6.449, 9.634], [6.85, 6.189, 6.459], [1.742, 8.944, 9.3], [0.929, 5.877, 7.683], [10.278, 2.436, 5.656], [0.44, 7.668, 11.743], [7.044, 1.832, 7.012], [6.335, 8.615, 15.356], [3.083, 3.055, 21.852], [2.7, 3.747, 12.471], [1.834, 6.546, 23.439], [5.937, 4.801, 23.862], [5.056, 0.631, 15.918], [3.362, 3.063, 19.621], [0.688, 4.797, 23.865], [1.835, 3.049, 23.438], [6.152, 3.19, 18.676], [8.332, 3.048, 21.853], [5.202, 9.904, 18.444], [8.731, 3.775, 18.114], [9.746, 8.297, 22.334], [7.084, 3.049, 23.439], [4.954, 5.636, 17.771], [0.153, 4.42, 18.128], [0.69, 8.297, 23.859], [4.497, 8.301, 22.334], [5.611, 10.05, 22.049], [1.877, 1.044, 15.922], [8.578, 6.572, 19.769], [3.767, 8.923, 14.479], [0.69, 1.299, 23.861], [8.331, 6.552, 21.852], [1.778, 5.306, 17.032], [9.928, 0.129, 17.744], [3.721, 9.927, 19.7], [3.13, 4.802, 23.811], [5.327, 6.319, 19.658], [0.36, 6.545, 22.049], [0.307, 2.933, 16.738], [1.409, 3.028, 19.092], [4.257, 1.354, 20.159], [8.72, 10.315, 19.506], [9.363, 8.409, 20.16], [0.362, 3.049, 22.048], [3.081, 10.048, 21.851], [5.446, 4.338, 15.406], [9.747, 4.797, 22.335], [9.729, 4.85, 20.158], [4.189, 4.752, 20.227], [0.648, 2.348, 14.747], [9.66, 1.412, 20.175], [8.381, 1.302, 23.81], [1.833, 10.047, 23.436], [6.151, 8.418, 17.311], [9.227, 2.56, 14.408], [7.233, 1.146, 19.59], [9.747, 1.3, 22.335], [5.939, 1.299, 23.864], [7.083, 6.55, 23.437], [7.864, 3.098, 19.792], [3.132, 8.299, 23.809], [3.679, 4.737, 16.535], [3.131, 1.301, 23.804], [4.343, 8.054, 20.208], [8.378, 4.8, 23.807], [4.497, 4.8, 22.335], [4.154, 8.046, 17.055], [8.382, 8.3, 23.811], [8.331, 10.051, 21.853], [1.078, 1.278, 17.727], [5.611, 3.05, 22.05], [3.082, 6.55, 21.852], [5.94, 8.302, 23.861], [7.028, 5.18, 19.926], [0.358, 10.048, 22.049], [7.606, 9.896, 17.58], [4.499, 1.299, 22.333], [7.085, 10.05, 23.44], [5.61, 6.551, 22.047], [3.435, 6.385, 15.033], [0.875, 1.414, 11.078], [4.167, 3.11, 13.576], [3.653, 3.079, 17.619], [5.172, 0.212, 12.984], [3.653, 7.443, 12.707], [6.887, 4.407, 17.088], [9.702, 5.578, 15.654], [6.857, 7.585, 19.101], [1.719, 8.125, 15.779], [2.164, 10.478, 18.736], [9.72, 6.43, 18.035], [1.428, 1.228, 13.16], [1.492, 7.994, 12.978], [10.245, 0.124, 15.062], [1.134, 6.072, 15.007], [5.709, 10.184, 14.652], [6.015, 1.265, 17.749], [8.99, 9.952, 16.113], [1.681, 9.929, 14.414], [7.667, 0.332, 14.889]]}, "structure_after_r2SCAN": {"cell_angstrom": [10.5, 10.5, 29.0], "elements": "Si O Si O Si O Si Si O O O Si O Si O O O Si O O O O Si O Si O O O O Si O O O O O O Si Si Si Si Si O O O O O Si O O O O O O O O O Si O O O Si Si O O O Si O Si O O Si Si O O Hf Hf O O Hf O Hf O O O O Hf Hf O Hf O Hf O O Hf O O O O O Hf O Hf O O O O Hf O O O O Hf O O Hf O O Hf Hf O O Hf O Hf Hf O Hf O O O Hf O O O Hf O O O O O O Hf Hf O O Lu O O O Lu Lu O O O O O O O O Lu Ti Lu Ti Lu O", "tags": "010100001111110111111101100110010010111010000111100000100001010011010010121221122121122112221112211121211111221211112211122212121221221222121222111111111111111111111", "positions_angstrom": [[3.743, 9.258, 7.233], [5.104, 0.527, 10.282], [0.996, 9.025, 6.391], [0.706, 3.471, 12.042], [5.669, 6.847, 7.399], [3.729, 0.395, 7.446], [1.188, 6.043, 6.072], [9.689, 3.949, 5.84], [7.209, 9.779, 11.598], [10.481, 6.087, 12.077], [6.924, 2.508, 13.683], [8.73, 0.781, 9.218], [1.269, 7.662, 10.272], [10.167, 4.566, 11.46], [6.398, 7.084, 8.824], [2.969, 5.444, 12.298], [4.827, 8.582, 11.395], [7.024, 4.086, 11.342], [0.119, 4.554, 9.899], [7.575, 2.335, 16.207], [6.138, 2.815, 10.851], [8.633, 4.097, 11.702], [3.985, 4.706, 6.193], [1.934, 3.913, 14.473], [3.566, 7.83, 15.61], [5.349, 4.508, 5.267], [6.988, 3.467, 7.101], [9.315, 1.4, 10.58], [7.738, 6.404, 16.564], [10.188, 5.199, 8.506], [9.614, 4.097, 7.468], [9.843, 8.773, 11.774], [8.946, 6.193, 8.791], [3.477, 3.138, 6.432], [9.594, 8.058, 15.718], [4.702, 2.614, 8.513], [5.565, 10.01, 11.477], [5.784, 3.641, 13.8], [4.832, 2.131, 10.107], [4.295, 1.884, 7.129], [8.014, 1.911, 14.708], [2.595, 9.152, 6.084], [4.532, 5.652, 7.444], [8.241, 4.316, 5.135], [0.747, 9.041, 8.002], [3.409, 2.553, 10.834], [9.328, 6.579, 16.317], [7.957, 7.402, 10.845], [6.224, 4.713, 12.638], [8.18, 1.117, 6.097], [0.695, 7.567, 5.725], [9.844, 1.242, 8.106], [0.072, 10.287, 5.903], [0.232, 5.026, 5.254], [1.674, 10.234, 10.198], [2.716, 5.594, 5.668], [6.854, 4.629, 5.95], [5.634, 1.477, 6.316], [7.288, 1.22, 8.508], [8.677, 9.648, 9.479], [9.772, 1.103, 6.455], [8.419, 8.95, 10.926], [5.046, 8.304, 6.896], [3.22, 8.6, 8.626], [6.936, 5.065, 10.094], [7.596, 6.434, 9.62], [6.85, 6.189, 6.459], [1.744, 8.92, 9.292], [0.929, 5.877, 7.683], [10.278, 2.436, 5.656], [0.529, 7.627, 11.719], [7.044, 1.832, 7.012], [6.605, 8.523, 15.162], [3.571, 2.926, 21.648], [2.788, 3.554, 12.516], [2.322, 6.418, 23.234], [6.425, 4.672, 23.658], [5.329, 0.528, 15.814], [3.881, 2.96, 19.369], [1.175, 4.668, 23.661], [2.322, 2.92, 23.234], [6.354, 3.079, 18.593], [8.82, 2.919, 21.649], [5.573, 9.76, 18.266], [8.957, 3.807, 18.023], [10.234, 8.168, 22.13], [7.572, 2.92, 23.235], [5.276, 5.583, 17.613], [0.531, 4.346, 18.021], [1.178, 8.168, 23.655], [4.984, 8.172, 22.13], [6.099, 9.922, 21.845], [1.997, 0.917, 15.98], [8.955, 6.468, 19.553], [4.02, 8.843, 14.371], [1.177, 1.17, 23.657], [8.819, 6.423, 21.648], [2.054, 5.219, 16.91], [10.22, -0.118, 17.475], [4.087, 9.804, 19.506], [3.618, 4.674, 23.607], [5.677, 6.242, 19.484], [0.848, 6.416, 21.845], [0.453, 2.772, 16.804], [1.883, 2.993, 18.972], [4.699, 1.206, 19.938], [9.127, 10.134, 19.251], [9.783, 8.261, 19.955], [0.85, 2.92, 21.844], [3.568, 9.919, 21.647], [5.724, 4.351, 15.261], [10.235, 4.668, 22.131], [10.172, 4.784, 19.977], [4.605, 4.648, 20.058], [0.837, 2.238, 14.849], [10.42, 1.014, 19.806], [8.869, 1.174, 23.606], [2.321, 9.918, 23.232], [6.464, 8.265, 17.094], [9.457, 2.462, 14.314], [7.785, 1.113, 19.403], [10.235, 1.171, 22.131], [6.426, 1.17, 23.66], [7.57, 6.421, 23.233], [8.079, 3.124, 19.65], [3.619, 8.17, 23.605], [3.924, 4.707, 16.371], [3.619, 1.172, 23.6], [4.767, 7.964, 20.036], [8.866, 4.671, 23.603], [4.984, 4.672, 22.131], [4.43, 7.948, 16.926], [8.87, 8.171, 23.607], [8.819, 9.922, 21.649], [1.238, 1.149, 17.902], [6.098, 2.921, 21.846], [3.569, 6.421, 21.648], [6.427, 8.173, 23.657], [7.363, 5.102, 19.854], [0.846, 9.919, 21.845], [7.896, 9.771, 17.362], [4.987, 1.17, 22.129], [7.573, 9.921, 23.236], [6.098, 6.422, 21.843], [3.69, 6.334, 14.878], [0.836, 1.353, 11.137], [4.339, 3.032, 13.586], [4.032, 3.034, 17.367], [5.237, 0.219, 12.899], [3.824, 7.319, 12.646], [7.112, 4.33, 16.94], [10.022, 5.485, 15.382], [7.247, 7.457, 18.897], [1.965, 8.045, 15.653], [2.524, 10.326, 18.562], [10.046, 6.337, 17.798], [1.715, 1.297, 13.156], [1.628, 7.926, 12.915], [10.469, 0.011, 14.797], [1.388, 6.036, 14.61], [5.91, 10.104, 14.503], [6.39, 1.11, 17.631], [9.239, 9.818, 15.863], [1.996, 9.943, 14.389], [7.868, 0.271, 14.697]]}, "run_times": ["melt and quench of 2 cells with the learned potential PET-MAD, 64 runs (165 atoms): 2,186 to 5,502 s each on 4 vCPUs (AMD EPYC, Intel Xeon).", "r²SCAN relaxation, 128 runs (165 atoms): 105 to 862 s each on 16 vCPUs (AMD EPYC, Intel Xeon).", "HSE06 single point, 4 runs (165 atoms): 472 to 562 s each on 16 vCPUs (AMD EPYC)."]}